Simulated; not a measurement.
{"formula": "Ba3Au4Sb2", "space_group": "C2/m", "property": "Mössbauer parameters", "of": {"nucleus": "197Au"}, "method": {"name": "r²SCAN+rVV10", "program": "dft", "known_error": "Those of linear gold(I) were 11 to 38% too small, and those of square-planar gold(III) up to 1.9 mm/s off, most of all where the measured one is near zero."}, "notes": ["Spin–orbit coupling is left out, which can move the gradients at and beside Au and Sb. In our tests it moved some heavy elements' by next to nothing, and Bi's in Bi₂Se₃ by over half.", "The line was fitted to shifts from −1.47 to +2.45 mm/s, so one outside that range may be further off."], "structure": {"cell": {"a": 12.272, "b": 4.754, "c": 9.494, "beta": 104.89}, "sites": [["Ba", "2a", 0, 0, 0], ["Ba", "4i", 0.3354, 0, 0.3303], ["Au", "4i", 0.0554, 0, 0.3899], ["Au", "4i", 0.2777, 0, 0.9434], ["Sb", "4i", 0.3894, 0, 0.7187]], "relaxed_in": "r²SCAN+rVV10", "starting_structure": "a calculated one from the Alexandria database"}, "values": {"sites": {"Au1": {"isomer_shift_mm_per_s": null, "quadrupole_splitting_mm_per_s": 4.82, "Vzz_1e21_V_per_m2": 45.3, "asymmetry": 0.12, "Vzz_axis": "at 90° to its shortest bond (to Sb)"}, "Au2": {"isomer_shift_mm_per_s": null, "quadrupole_splitting_mm_per_s": 4.34, "Vzz_1e21_V_per_m2": 40.6, "asymmetry": 0.22, "Vzz_axis": "at 90° to its shortest bond (to Au)"}}}, "ground_state": {"method": "r²SCAN+rVV10", "program": "dft", "energy_above_hull_meV_per_atom": 45, "magnetic_order": "none"}, "notes_on_the_results": {"notes": ["The parameters are for atoms at rest. Velocities are for the γ ray of 77.3 keV. The splitting has the sign of eQVzz, for the ground level's tabulated quadrupole moment Q of +547 mb (Stone, IAEA, INDC(NDS)-0833, 2021). A site's number counts its element's sites in the structure's order.", "At Au1 the isomer shift comes out as +3.73 mm/s.", "At Au2 the isomer shift comes out as +4.52 mm/s.", "By Löwdin's projections in the DFT code, Au1's d orbitals hold 9.70 electrons, and dxy + dx²−y² − (dxz + dyz)/2 − dz² is −0.04, with z along the axis of Vzz; Au2's d orbitals hold 9.72 electrons, and dxy + dx²−y² − (dxz + dyz)/2 − dz² is −0.02, with z along the axis of Vzz. These counts move charge from anions to cations, so they compare only between sites with like neighbours, and to about 0.03 electron. A positive imbalance makes Vzz more positive, but uneven p orbitals, which aren't counted, often outweigh it.", "The isomer shift is against a source in Pt, from the density at the nucleus by a straight line that is fitted to the measured shifts of 12 sites. It misses those by nearly a fifth of their range, so the shift isn't given as a value."]}, "run_times": {"this_property": ["r²SCAN+rVV10 single point with electric field gradients (9 atoms, 1,600 k-points): 1.9 min on 16 vCPUs (Intel Xeon).", "r²SCAN+rVV10 single point with electric field gradients on a coarser k-mesh as a check (9 atoms, 768 k-points): 3.2 min on 4 vCPUs (Intel Xeon).", "r²SCAN+rVV10 single point (9 atoms, 384 k-points): 25 s on 16 vCPUs (AMD EPYC).", "Together these used 50 vCPU-minutes."]}}